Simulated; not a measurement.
{"title": "Diffusion of V through ZrSi₂, by Zr vacancies", "series": ["Guests in ZrSi₂, on the Zr site", "V in silicides, on a metal's site"], "method": "Plane-wave PAW DFT in our DFT code, in a neutral periodic cell of the ideal crystal, of fixed size, at 0 K, with no zero-point energy or spin–orbit coupling. The learned potential PET-MAD-S 1.6 proposed starting structures, and gives none of the values. r²SCAN relaxed them with quicker settings: a 2×2×2 k-mesh, a smearing of 0.2 eV, coarser grids, larger cores for a host's late metals, and plane waves that fade out around 390 eV. r²SCAN's energies are single points at those structures, on a 5×5×5 mesh (interpolated from a coarser one) with that cutoff at 390 eV and a search for lower electronic and magnetic states, and are extrapolated from a smearing of 0.1 eV to none. PBEsol, RPBE and optB86b-vdW gave single points on the coarse mesh, with spin only where r²SCAN has moments and with those structures stretched to each one's own lattice, and take r²SCAN's correction for the mesh.", "search": "The potential found 28 forms and tried 172 paths between them. r²SCAN then made 27 relaxations, screened the saddles that could matter by single points, and made 17 climbing-image elastic bands, from bent starts. No saddle's vibrations were calculated. The search allows one vacancy, within 6.6 Å of the guest, and at most one host atom on a wrong site, so it leaves out clusters of vacancies. This is diffusion through the perfect lattice, while in a real film grain boundaries are often much faster.", "definitions": "The migration barrier is the highest saddle of the lowest path found on which the guest can travel without end, over the defect's lowest form. The pair has to travel as a whole, so the vacancy must also get round the guest, or leave it and come back. A binding energy is positive where the two attract. The activation energies are the highest saddle over the lone guest on its site, with and without the cost of making the vacancy, and hold at low temperature while few guests are paired. But where a vacancy costs less than the binding energy, most guests on these sites are paired in equilibrium, so the one with equilibrium vacancies counts from the pair, and equals the migration barrier. Clusters aren't allowed for. A guest that prefers another sort of site has to pay that difference too. A removed host atom goes to a reservoir at either of two limits. Each is where the host meets that pure element (hexagonal close-packed Zr; diamond-cubic Si) or, if that comes first, where the other element's vacancies cost nothing. Each method has its own limits, which are named as in r²SCAN. These are outer bounds, which ignore antisites, the host's other compounds and any that the guest would form. A relaxation volume is by how much the defect would swell the crystal at a fixed shape (which the bulk modulus also assumes), and directions are on the conventional cell's three axes.", "known_errors": "Against measurements, the main method's activation energies with equilibrium vacancies, taken at a pure element's chemical potential or midway between the two and not at these records' narrower limits, were 51% off on average (2.25 eV, and at worst 101% too high, for Mo in MoSi₂) for 10 cases in TiC, ZrC, NbC, NiAl, MoSi₂, TiSi₂, CoSi₂ and TiN, and 9 were too high. That misses our mark for the values. The other functionals erred alike. The cell's size and the search's limits explain a part. The rest, which wasn't tested, is probably that real samples are off stoichiometry, and diffuse by clusters of defects or along boundaries. So diffusion in a real film may be many decades faster. The barrier wasn't checked apart from the other terms. In tests, a final mesh 1.6 times as dense moved 9 barriers by 0.01 eV on average (0.4% of their size, and 0.03 eV at most), and 21 vacancies' formation energies by 0.03 eV on average (1.4% of their size, and 0.13 eV at most). Cells of twice the size moved 14 barriers by 0.09 eV on average (3.0% of their size, and 0.39 eV at most), and 12 vacancies' formation energies by 0.07 eV on average (2.3% of their size, and 0.29 eV at most). VASP in our DFT code's place moved 7 barriers by 0.01 eV on average (0.3% of their size, and 0.02 eV at most), and 4 vacancies' formation energies by 0.01 eV on average (0.3% of their size, and 0.02 eV at most). The search can miss a lower path or form. Of 53 routes that a test searched again, twice as hard and with other potentials, 4 ended with a saddle or a resting form over 0.1 eV lower, and 2 with one that much higher, by up to 23% of the barrier. Binding energies are less sure in proportion. The denser mesh moved 7 of them by 0.03 eV on average (9% of their size, and 0.06 eV at most), and the larger cells moved 10 by 0.04 eV (10%, and 0.14 eV at most).", "doubts": ["Some of these results are doubtful; see the notes after them."], "host": {"name": "ZrSi₂", "structure": "ZrSi₂ type (C49)", "space_group": "Cmcm (63)", "r²SCAN lattice constants, Å": [3.688, 14.868, 3.666], "r²SCAN bulk modulus, GPa": 133, "supercell": "120 sites, at least 13.93 Å from their images", "formation energy, eV per atom": {"r²SCAN": -0.66, "PBEsol": -0.76, "RPBE": -0.63, "optB86b-vdW": -0.67}, "r²SCAN mean Bader charges, e": {"Zr": 1.44, "Si": -0.72}, "r²SCAN chemical potentials, in eV from the pure elements'": {"Zr-rich (where Si vacancies cost nothing)": {"Zr": -0.4, "Si": -0.79}, "Si-rich": {"Zr": -1.99, "Si": 0.0}}}, "values": {"migration barrier, eV": {"r²SCAN": 4.47, "PBEsol": 4.83, "RPBE": 4.33, "optB86b-vdW": 4.53}, "vacancy's formation energy, eV": {"against pure Zr": {"r²SCAN": 3.59, "PBEsol": 3.58, "RPBE": 3.28, "optB86b-vdW": 3.44}, "Zr-rich (where Si vacancies cost nothing)": {"r²SCAN": 3.19, "PBEsol": 3.58, "RPBE": 3.05, "optB86b-vdW": 3.44}, "Si-rich": {"r²SCAN": 1.6, "PBEsol": 1.3, "RPBE": 1.39, "optB86b-vdW": 1.43}}, "activation energy with equilibrium vacancies, eV": {"Zr-rich (where Si vacancies cost nothing)": {"r²SCAN": 7.34, "PBEsol": 8.07, "RPBE": 7.07, "optB86b-vdW": 7.66}, "Si-rich": {"r²SCAN": 5.76, "PBEsol": 5.79, "RPBE": 5.41, "optB86b-vdW": 5.65}}, "binding energy of the lowest pair, eV": {"r²SCAN": 0.32, "PBEsol": 0.34, "RPBE": 0.32, "optB86b-vdW": 0.32}, "activation energy at a fixed concentration of vacancies, eV": {"r²SCAN": 4.15, "PBEsol": 4.49, "RPBE": 4.02, "optB86b-vdW": 4.22}, "r²SCAN binding energy of a pair 6.34 Å apart, partly with the quicker settings, eV": -0.1, "the path's highest hop that moves the guest": {"in which": "the guest moves 2.8 Å", "its top over the lowest pair, eV": {"r²SCAN": 3.8, "PBEsol": 4.09, "RPBE": 3.64, "optB86b-vdW": 3.83}}, "directions": "That barrier is for travel along [1 0 0] or any equivalent. A vacancy that goes further than 6.6 Å from the guest wasn't tried, and might open more directions at that barrier.", "migration barrier within the (0 1 0) plane or any equivalent (an upper bound), eV": {"r²SCAN": 4.59, "PBEsol": 4.99, "RPBE": 4.44, "optB86b-vdW": 4.65}, "migration barrier in all three dimensions (an upper bound), eV": {"r²SCAN": 5.68, "PBEsol": 5.93, "RPBE": 5.43, "optB86b-vdW": 5.79}, "agreement": "r²SCAN, PBEsol, RPBE and optB86b-vdW put the migration barrier from 4.33 to 4.83 eV, a spread of 11% of r²SCAN's value."}, "rates": {"about": "Each is log₁₀ of a rate in s⁻¹, as ν exp(−E/kT) with that functional's energy. ν is 4 THz, the frequency in a sine-shaped well of the limiting hop's r²SCAN height, length and mass. That leaves out the entropy and the number of equivalent hops, which can add two or more decades, and an error of 0.1 eV is 0.75 decades at 400 °C.", "one pair's passages over the highest saddle": {"100 °C": {"r²SCAN": -47.8, "PBEsol": -52.7, "RPBE": -45.9, "optB86b-vdW": -48.6}, "400 °C": {"r²SCAN": -20.9, "PBEsol": -23.6, "RPBE": -19.8, "optB86b-vdW": -21.3}, "800 °C": {"r²SCAN": -8.4, "PBEsol": -10.1, "RPBE": -7.7, "optB86b-vdW": -8.7}}}, "the lowest form, in r²SCAN": {"form": "The guest is on a site of Zr, 0.11 Å from its centre. Empty site: Zr (3.7 Å from the guest).", "guest's nearest atoms' distances, Å": {"Si": [2.54, 2.54, 2.63, 2.67, 2.67, 2.68, 2.68, 2.7, 2.93, 2.93]}, "guest's Bader charge, e": 0.96, "guest's Bader volume, Å³": 11.0, "guest's moment, μB": 0.0, "relaxation volume, Å³": -19.5, "atoms around the guest (x y z from it, Å)": "Si -1.60 0.68 1.85; Si 1.60 0.68 1.85; Si 0.00 -1.89 1.83; Si 1.77 0.85 -1.81; Si -1.77 0.85 -1.81; Si -1.80 -1.99 -0.02; Si 1.80 -1.99 -0.02; Si 0.00 -2.00 -1.81; Si -1.80 2.31 0.04; Si 1.80 2.31 0.04"}, "the highest saddle, in r²SCAN": {"on a hop in which": "an atom of Zr moves 3.67 Å", "guest's nearest atoms' distances, Å": {"Si": [2.3, 2.41, 2.51, 2.62, 2.64, 2.76, 2.77, 2.85, 2.91]}, "guest's Bader charge, e": 0.85, "guest's Bader volume, Å³": 11.0, "guest's moment, μB": 0.0, "relaxation volume, Å³": -2.4, "atoms around the guest (x y z from it, Å)": "Si 0.52 -1.72 -1.43; Si -1.74 0.41 1.62; Si 1.92 0.37 1.58; Si -1.72 1.97 -0.22; Si -1.67 0.39 -2.01; Si 1.94 1.95 -0.22; Si 1.87 0.40 -2.01; Si -1.56 -2.37 -0.28; Si 0.14 -2.42 1.60; Zr 0.12 2.77 1.61; Zr 0.12 2.74 -2.07; Zr 0.11 -0.36 3.46"}, "path": {"about": "Energies here are r²SCAN's with the quicker settings, over form A, which is the lowest with the final ones. These hops can be repeated without end, and each round advances the guest by 1.84 Å along [1 0 0] on average.", "forms": {"A": {"energy, eV": 0.0, "form": "The guest is on a site of Zr, 0.11 Å from its centre. Empty site: Zr (3.7 Å from the guest)."}, "B": {"energy, eV": 0.32, "form": "The guest is on a site of Zr, 0.12 Å from its centre. Empty site: Zr (4.9 Å from the guest)."}, "C": {"energy, eV": 2.97, "form": "The guest lies off the sites, 1.97 Å from the nearest. Empty sites: Zr (2.9 Å from the guest), Zr (3.0 Å from the guest)."}}, "hops": [{"from": "B", "to": "B", "in which": "an atom of Zr moves 3.67 Å", "top, eV": 4.38}, {"from": "B", "to": "C", "in which": "the guest moves 2.8 Å", "top, eV": 3.72}, {"from": "C", "to": "B", "in which": "the guest moves 2.86 Å", "top, eV": 3.51}]}, "notes_on_the_results": {"doubts": ["A host atom's hop limits the path, and atoms can take wrong sites well under its top. Cycles with two host atoms on wrong sites weren't tried, so the barrier is an upper bound."]}, "run_times": ["r²SCAN relaxation of the perfect supercell, in our DFT code (120 atoms): 83 s on 16 vCPUs (AMD EPYC).", "r²SCAN single points at the full cutoff, on the fine mesh with a search for lower electronic states, and on the coarse mesh, in our DFT code, 9 runs (119 to 120 atoms): 24 to 39 s each on one H100.", "single points in PBEsol, RPBE, optB86b-vdW, in our DFT code, 4 runs (119 to 120 atoms): 9 to 53 s each on one H100.", "relaxations of a reference crystal or molecule in each functional, in our DFT code, 8 runs (1 to 8 atoms): 5 to 55 s each on 8 vCPUs (AMD EPYC).", "a search for forms and paths with the learned potential PET-MAD-S 1.6, which only proposes structures (119 atoms): 4,029 s on 8 vCPUs (AMD EPYC).", "a stretch of the search for the lowest path, which is many r²SCAN relaxations and elastic bands, in our DFT code (119 atoms): 1,919 s on one H100.", "a search for single sites' forms with the learned potential PET-MAD-S 1.6, which only proposes structures, 2 runs (119 to 120 atoms): 121 to 249 s each on 4 vCPUs (AMD EPYC, Intel Xeon).", "r²SCAN relaxations of one site, in our DFT code, 2 runs (119 to 120 atoms): 382 to 412 s each on 8 vCPUs (AMD EPYC, AMD EPYC 9755)."]}